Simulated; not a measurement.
{"formula": "Ca3Al2Si3O12", "space_group": "Ia-3d", "property": "relaxed structure and ground state", "method": {"name": "PBE", "program": "dft", "in_general": "The crystal is relaxed with density functional theory in a plane-wave PAW code, using PBE, a GGA functional, with spin. DFT starts from a learned potential's guess (PET-MAD or PET-OMat) where that lies near the starting structure, and from the starting structure too where the guess goes far. A few collinear magnetic orders are tried wherever a moment survives, and the relaxation keeps the starting symmetry unless such an order lowers it. All this is at 0 K, for perfectly ordered crystals, without zero-point energy, spin–orbit coupling, a Hubbard U or long-range dispersion forces."}, "structure": {"cell": {"a": 11.962}, "sites": [["Ca", "24c", 0.125, 0, 0.25], ["Al", "16a", 0, 0, 0], ["Si", "24d", 0.375, 0, 0.25], ["O", "96h", 0.0379, 0.0448, 0.6514]], "relaxed_in": "PBE", "starting_structure": "a measured one from the Crystallography Open Database", "before_relaxation": {"space_group": "Ia-3d", "cell": {"a": 11.847}, "sites": [["Ca", "24c", 0.125, 0, 0.25], ["Al", "16a", 0, 0, 0], ["Si", "24d", 0.375, 0, 0.25], ["O", "96h", 0.0382, 0.0453, 0.6514]]}}, "values": {"volume_Å3_per_atom": 10.7, "density_g_per_cm3": 3.5, "formation_energy_eV_per_atom": -3.01, "band_gap_eV": 5.02, "least_direct_gap_eV": 5.02, "magnetic_order": "none"}, "measured": ["Measured at 293 K: a = 11.847 Å (Geiger and Armbruster, American Mineralogist 82, 740, 1997; COD 9001868). The relaxed volume is 2.9% larger. In the measured cell, the relaxed fractional coordinates put every atom within 0.01 Å of its measured place."], "notes_on_the_results": {"notes": ["Relaxed Ca₃Al₂Si₃O₁₂: space group Ia-3d, 80 atoms in the primitive cell, 10.70 Å³ per atom, 3.50 g/cm³", "Neighbours: Ca has 8 O (4 at 2.34 and 4 at 2.52 Å). Al has 6 O at 1.94 Å [AlO₆ octahedron]. Si has 4 O at 1.66 Å [SiO₄ tetrahedron, angles 102 to 113°]. O has 1 Si at 1.66 Å, 1 Al at 1.94 Å (Si–O–Al 136°) and 2 Ca at 2.34 and 2.52 Å. The shortest Ca–Si distance is 2.99 Å, Ca–Al 3.34 Å, Al–Si 3.34 Å, Ca–Ca 3.66 Å and Si–Si 3.66 Å.", "Formation energy: −3.010 eV per atom, from fcc Ca (space group Fm-3m), fcc Al (space group Fm-3m), Si (space group Fd-3m) and O₂ molecules.", "Magnetism: no moments survive from a start with parallel spins.", "Band gap (PBE): 5.02 eV, direct, at Γ."]}, "run_times": {"this_calculation": ["The learned potential PET-MAD, first guess at the structure, which DFT may not use (80 atoms): 11 s on 4 vCPUs (Intel Xeon).", "PBE single point, 2 runs (80 atoms): 14 s (4×4×4 k-mesh) and 17 s (3×3×3 k-mesh, spin-polarised) on 16 vCPUs (Intel Xeon).", "PBE relaxation (80 atoms, 3×3×3 k-mesh, 6 steps): 21 s on 16 vCPUs (AMD EPYC).", "PBE single point with band energies, 2 runs (80 atoms, 3×3×3 k-mesh): 8 s (bands at 2 k-points) and 16 s (bands at 8 k-points) on 16 vCPUs (AMD EPYC).", "Together these used 21 vCPU-minutes."]}}